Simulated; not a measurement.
{"formula": "Sr3GeO", "space_group": "Imma", "property": "spin–orbit splittings at the band edges", "method": {"name": "r²SCAN with spin–orbit coupling", "program": "dft", "known_error": "In our tests on 11 semiconductors with no atom heavier than tellurium, r²SCAN's split-off energies were typically 5% under the measured ones (in Carrier and Wei, arXiv:cond-mat/0403409), while its gaps are usually too narrow, and its spin splittings have had only one test against measurement (Sakano et al., arXiv:1205.3005)."}, "notes": ["The bands, and so the gap, were made self-consistent with spin–orbit coupling, with no atom moved.", "The crystal has an inversion, which with time reversal keeps every level twofold, so no band's spins are split.", "The remaining notes are on the crystal's structure and ground state.", "A measured crystal that otherwise matches it is reported with a distortion to a lower symmetry, which the calculated one lacks."], "caution": "The crystal's structure or ground state is in some doubt; see the notes after the results.", "values": {"r²SCAN_gap_without_the_coupling_eV": 0.42, "r²SCAN_gap_with_the_coupling_eV": 0.39, "valence_top_at": "Γ", "conduction_bottom_at": "Γ", "valence_split_off_energy_eV": 0.14, "valence_spin_splitting_meV": 0, "valence_spin_splitting_coefficient_α_eV_Å": 0, "conduction_spin_splitting_meV": 0, "conduction_spin_splitting_coefficient_α_eV_Å": 0}, "structure": {"cell": {"a": 7.086, "b": 10.046, "c": 7.129}, "sites": [["Sr", "4e", 0, 0.25, 0.061], ["Sr", "8g", 0.25, 0.5316, 0.25], ["Ge", "4e", 0, 0.25, 0.5044], ["O", "4a", 0, 0, 0]], "relaxed_in": "r²SCAN+rVV10", "starting_structure": "a guess, made by putting other elements into another crystal's structure, and relaxing or resizing it with learned potentials"}, "ground_state": {"method": "r²SCAN+rVV10", "program": "dft", "energy_above_hull_meV_per_atom": 0, "magnetic_order": "none"}, "notes_on_the_results": {"notes": ["Without the coupling, the valence edge at Γ has three levels within 123 meV. With it, the second pair of levels there lies 68 meV lower than the first, and the third 201 meV lower. That fits one threefold level which the crystal field has split, with a split-off energy of 141 meV, though the levels' orbitals weren't examined.", "Without the coupling, the conduction edge isn't a threefold level that lies clear of the other bands, so it gets no split-off energy.", "The remaining notes are on the crystal's structure and ground state.", "In r²SCAN+rVV10, a gap as narrow as this crystal's is often half the real one, or less."]}, "run_times": {"this_property": ["r²SCAN single point, 2 runs (10 atoms): 5 s (48 k-points) and 22 s (144 k-points) on 4 vCPUs.", "r²SCAN single point with band energies (10 atoms, 108 k-points, bands at 98 k-points): 10 s on 16 vCPUs (AMD EPYC).", "r²SCAN single point with band energies (10 atoms, 108 k-points, bands at 5 k-points): 16 s on 4 vCPUs (Intel Xeon).", "r²SCAN+SOC single point with band energies (10 atoms, 4×4×4 k-mesh, with a search for the band edges over many further k-points): 11 s on 16 vCPUs (AMD EPYC).", "Together these used 8.5 vCPU-minutes."]}}